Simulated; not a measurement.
{"formula": "FeRh5Zn2", "space_group": "I4/mmm", "property": "magnetic ground state among collinear orders", "method": {"name": "r²SCAN", "program": "dft", "known_error": "On metals of V to Ni other than oxides and halides in our tests, it told rightly whether a magnet has a net moment or is an antiferromagnet in 82 of 96, made strong magnets' net moments 14% too large on average, and gave moments to 13 of 22 that have no magnetic order. Its competing phases and elements may have used any of our builds. Put on one zero, their energies agreed within 0.13 meV per atom in nine of ten, but about one magnetic run in fifty ended in another state."}, "notes": ["The moments are spins alone, and a site's is that within a sphere whose radius is about 0.4 of its atom's shortest bond.", "A label such as Rh1 counts that element's sites, in the structure's order.", "r²SCAN puts the magnetic metals Cr, Fe and Co too low in energy beside many of their compounds, so one that has been made can seem unstable, most of all where that element is among its competing phases.", "Plain r²SCAN's moments in the antiferromagnetic metals that we tested were about right where the measured ones are large, but 1 to 2 μB too high where those are about 2 μB or less. Plain r²SCAN also gives moments, small or large, to many metals that have no magnetic order."], "caution": "Some of these results are doubtful; see the notes after them.", "values": {"magnetic_order": "antiferromagnetic", "kind_of_order_is_decided_in_this_method": true, "net_moment_μB_per_formula_unit": 0.0, "site_moments_μB": {"Fe": [3.4, -3.4], "Rh1": [0.07, -0.07], "Rh2": [0.18, -0.18]}, "list_of_orders": [{"order": "the ground state's order (spins opposed in none of the Fe–Fe pairs at 3.90 Å and all at 7.59 Å)", "energy_meV_per_magnetic_atom": -42}, {"order": "spins opposed in half of the Fe–Fe pairs at 3.90 Å and half at 7.59 Å", "energy_meV_per_magnetic_atom": -6.0}, {"order": "parallel spins", "energy_meV_per_magnetic_atom": 0}, {"order": "spins opposed in all of the Fe–Fe pairs at 3.90 Å and half at 7.59 Å", "energy_meV_per_magnetic_atom": 60}]}, "structure": {"cell": {"a": 3.892, "c": 14.198}, "sites": [["Fe", "2a", 0, 0, 0], ["Rh", "2b", 0, 0, 0.5], ["Rh", "8g", 0, 0.5, 0.1259], ["Zn", "4e", 0, 0, 0.2492]], "relaxed_in": "r²SCAN", "starting_structure": "a calculated one from the Alexandria database"}, "ground_state": {"method": "r²SCAN", "program": "dft", "energy_above_hull_meV_per_atom": 74}, "notes_on_the_results": {"notes": ["By their coarse meshes of k-points, the list's energies can be several meV off.", "Spins are parallel out to 5.50 Å, and opposed in all of the Fe–Fe pairs at 7.61 Å and in none at 7.78 Å. The spins form alternating (001) layers, 7.1 Å apart.", "This is the lowest state found from five collinear starts. The list's distances and energies, per Fe, are from rougher runs with fewer k-points, on the structure relaxed from parallel spins. With the two compared states relaxed and with the full k-points, this state lies 39 meV per Fe below parallel spins. The list leaves out the state without moments, which lies at +1576."]}}